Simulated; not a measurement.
{"formula": "C2H9N4O5P", "space_group": "P-1", "property": "refractive index and optical absorption", "method": {"name": "r²SCAN+rVV10 by independent particles, moved to HSE06's gap, without excitons, local fields, phonons or spin–orbit coupling", "program": "dft", "known_error": "In our tests on three crystals of molecules or rare-gas atoms the refractive index was 6 to 9% too high, partly because their relaxed cells are denser than the measured ones."}, "notes": ["Local fields, which are strong in a molecule or a molecular ion, would lower the index most along its bonds, and can halve the birefringence, though they hardly changed a carbonate's.", "The onsets rest on HSE06's gap, which is too narrow in such crystals, and leave out excitons, which lower a real edge and so take back much of that error, or reverse it. In our two tests, that gap lay 0.3 and 0.4 eV above the measured edge of absorption.", "Coordinates of k are in the reciprocal axes of the conventional cell.", "The remaining notes are on the crystal's structure and ground state.", "In a crystal of molecules, the gap in r²SCAN+rVV10 was typically 35 to 45% narrower than by G₀W₀ in our tests."], "structure": {"cell": {"a": 6.591, "b": 8.212, "c": 8.34, "alpha": 61.78, "beta": 75.69, "gamma": 82.38}, "sites": [["C", "2i", 0.0708, 0.0831, 0.2791], ["C", "2i", 0.1643, 0.0807, 0.779], ["H", "2i", 0.0612, 0.6998, 0.6653], ["H", "2i", 0.0726, 0.3258, 0.7746], ["H", "2i", 0.1205, 0.7993, 0.2331], ["H", "2i", 0.2067, 0.2556, 0.3283], ["H", "2i", 0.2384, 0.8443, 0.7561], ["H", "2i", 0.3129, 0.5007, 0.4811], ["H", "2i", 0.3851, 0.1691, 0.8501], ["H", "2i", 0.4761, 1.0052, 0.7733], ["H", "2i", 0.5165, 0.6681, 0.9675], ["P", "2i", 0.4537, 0.5326, 0.744], ["O", "2i", 0.2255, 0.9836, 0.2667], ["O", "2i", 0.2848, 0.5405, 0.6466], ["O", "2i", 0.3213, 0.4663, 0.3775], ["O", "2i", 0.4453, 0.6863, 0.7973], ["O", "2i", 0.4328, 0.3392, 0.9241], ["N", "2i", 0.0211, 0.2067, 0.791], ["N", "2i", 0.0701, 0.2248, 0.3155], ["N", "2i", 0.1217, 0.944, 0.7455], ["N", "2i", 0.3544, 0.0832, 0.8028]], "relaxed_in": "r²SCAN+rVV10", "starting_structure": "a calculated one from the Materials Project"}, "values": {"refractive_index_at_long_wavelengths": 1.57, "electronic_permittivity": 2.47, "refractive_index_at_589_nm": 1.59, "refractive_index_at_589_nm_by_polarisation": {"at 47° from c": 1.46, "at 27° from a": 1.64, "at 26° from b": 1.66}, "birefringence_at_long_wavelengths": 0.195, "birefringence_at_589_nm": 0.208, "abbe_number": 52, "onset_of_direct_absorption_at_1_per_μm_eV": 6.4, "onset_above_band_gap_eV": 0.02, "onset_of_direct_absorption_at_10_per_μm_eV": 6.42, "direct_absorption_at_589_nm_per_μm": 0, "efficiency_of_an_ideal_solar_cell_0.5_μm_thick_by_direct_absorption_percent": 0.0}, "ground_state": {"method": "r²SCAN+rVV10", "program": "dft", "energy_above_hull_meV_per_atom": 25, "magnetic_order": "none"}, "notes_on_the_results": {"notes": ["Every transition is moved up by 1.07 eV, which makes the least direct gap 6.40 eV, as in HSE06. The band gap in HSE06 is 6.38 eV, and without phonons nothing is absorbed between the two.", "The transition across r²SCAN+rVV10's least direct gap, at the zone-boundary point k = (0.5, 0.5, 0), is allowed: its Kane energy 2|p|²/m is 1.70 eV, as a mean over polarisations.", "Some polarisation reaches 1 per μm at 6.40 eV, and at 6.81 eV all of them do, a spread of 0.42 eV. The first polarisation lies at 23° from b and the last at 41° from c, 79° apart.", "Up to 13 eV, the mean ε₂, smoothed by 0.1 eV, has peaks of 3.3 at 6.9 eV, 1.4 at 9.4 eV and 1.9 at 11.7 eV."]}, "run_times": {"this_property": ["HSE06 single point with band energies (42 atoms, 18 k-points, bands at 7 k-points): 27 s on 16 vCPUs (AMD EPYC).", "r²SCAN+rVV10 single point with independent-particle optics (42 atoms, 48 k-points, 24-point k-mesh for the optics, 169 bands, k·p interpolation between the k-points): 22 s on 16 vCPUs (AMD EPYC).", "r²SCAN+rVV10 single point with independent-particle optics (42 atoms, 48 k-points, 1 k-point for the optics, 67 empty bands): 22 s on 16 vCPUs (AMD EPYC).", "Together these used 19 vCPU-minutes."]}}